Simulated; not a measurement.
{"formula": "Co3Mn3Sn2O16", "space_group": "Cm", "property": "relaxed structure and formation energy", "method": {"name": "r²SCAN+U (U = 2.3 eV on Co and 1.7 eV on Mn)", "program": "dft", "known_error": "On oxides and halides with a U in our tests, it missed measured formation enthalpies by 0.03 eV per atom and volumes by 1% on average. Its competing phases and elements may have used any of our builds. Put on one zero, their energies agreed within 0.13 meV per atom in nine of ten, but about one magnetic run in fifty ended in another state."}, "notes": ["A learned potential took the relaxation's first steps, and DFT finished it. No distortion of lower symmetry was looked for, except any that an order of spins or orbitals brings, so the crystal may be unstable against one.", "The values with spin–orbit coupling rest on a further run, with no atom moved and the spins started along c. All the others leave it out.", "The hull is built from a list of measured and predicted phases of these elements, in the same method. Most of those were relaxed by a learned potential and then loosely by DFT, which in a few left the potential's cell as it was.", "The energies of the metals with a U, and of O₂, F₂ and Cl₂, each have a shift that is fitted to measured formation enthalpies.", "A label such as Co1 counts that element's sites, in the structure's order.", "The formation energy is relative to Co's fitted energy, Mn's fitted energy, grey Sn and O₂'s fitted energy.", "Its gap is called direct or indirect in the zone of the magnetic cell, which is twice as large as the crystal's primitive cell and folds its bands.", "In our tests on oxides, the gap in r²SCAN with a U missed measured ones by 0.5 eV on average, and was about as often too wide as too narrow.", "r²SCAN+U can choose the wrong magnetic order, or give one to a crystal that really has none."], "caution": "Some of these results are doubtful; see the notes after them.", "values": {"formation_energy_eV_per_atom": -1.433, "energy_above_hull_meV_per_atom": 133, "band_gap_eV": 1.56, "gap_is_direct": false, "least_direct_gap_eV": 1.6, "density_g_per_cm3": 5.38, "volume_Å3_per_atom": 10.73, "magnetic_order": "antiferromagnetic", "kind_of_order_is_decided_in_this_method": true, "net_moment_μB_per_formula_unit": 0.0, "formation_energy_with_spin_orbit_eV_per_atom": -1.431, "band_gap_with_spin_orbit_eV": 1.55, "dimensions_of_bonding": 3, "is_polar": true, "nearest_neighbours_Å": {"Co–O": 1.85, "Mn–O": 1.89, "Sn–O": 2.0}, "neighbours": {"Co1 and Co2": "6 O at 1.85 to 1.91 Å [CoO₆ octahedron, angles 82 to 98°]", "Mn1 and Mn2": "6 O at 1.89 to 1.90 Å [MnO₆ octahedron, angles 82 to 99°]", "Sn1 and Sn2": "6 O at 2.00 to 2.12 Å [SnO₆ octahedron, angles 74 to 96°]", "O1 and O6": "2 Co at 1.86 to 1.87 Å and 1 Sn at 2.04 to 2.12 Å", "O2 and O5": "1 Mn at 1.89 Å and 2 Co at 1.90 Å", "O3 and O8": "2 Mn at 1.89 to 1.90 Å and 1 Co at 1.90 to 1.91 Å", "O4 and O7": "2 Mn at 1.89 to 1.90 Å and 1 Sn at 2.00 to 2.12 Å", "O9, O10, O11 and O12": "1 Co at 1.85 to 1.87 Å, 1 Mn at 1.90 Å and 1 Sn at 2.02 to 2.12 Å"}, "shortest_distances_of_other_pairs_Å": {"Co–Mn": 2.81, "Mn–Mn": 2.81, "Co–Co": 2.82, "Co–Sn": 3.04, "Mn–Sn": 3.06}, "lowest_mixture_of_other_formulas": [{"formula": "MnSnO4", "space_group": "Pbcn", "share_of_atoms": 0.5, "formation_energy_eV_per_atom": -1.909, "structure_is_from": "our own calculations"}, {"formula": "Co3O4", "space_group": "Fd-3m", "share_of_atoms": 0.292, "formation_energy_eV_per_atom": -1.309, "structure_is_from": "the Materials Project"}, {"formula": "MnO2", "space_group": "P4_2/mnm", "share_of_atoms": 0.125, "formation_energy_eV_per_atom": -1.836, "structure_is_from": "the Materials Project"}, {"formula": "O2", "share_of_atoms": 0.083}], "energy_above_that_mixture_meV_per_atom": 133}, "structure": {"cell": {"a": 9.789, "b": 5.664, "c": 9.29, "beta": 90.96}, "sites": [["Co", "2a", 0, 0, 0], ["Co", "4b", 0.0834, 0.2509, 0.4992], ["Mn", "2a", 0.335, 0, 0.4955], ["Mn", "4b", 0.2508, 0.2516, 0.9959], ["Sn", "2a", 0.5018, 0, 0.2204], ["Sn", "2a", 0.8351, 0, 0.7184], ["O", "2a", 0.0096, 0, 0.6008], ["O", "2a", 0.1657, 0, 0.3954], ["O", "2a", 0.1659, 0, 0.8952], ["O", "2a", 0.3265, 0, 0.1066], ["O", "2a", 0.5007, 0, 0.603], ["O", "2a", 0.6506, 0, 0.3883], ["O", "2a", 0.6831, 0, 0.8785], ["O", "2a", 0.8337, 0, 0.1027], ["O", "4b", 0.0876, 0.2371, 0.1038], ["O", "4b", 0.2456, 0.2373, 0.6043], ["O", "4b", 0.411, 0.2762, 0.8834], ["O", "4b", 0.4272, 0.2271, 0.382]], "relaxed_in": "r²SCAN+U (U = 2.3 eV on Co and 1.7 eV on Mn)", "before_relaxation": {"source": "a calculated one from the Alexandria database", "space_group": "Cm", "cell": {"a": 9.934, "b": 5.756, "c": 9.43, "beta": 91.24}, "sites": [["Co", "2a", 0, 0, 0], ["Co", "4b", 0.0833, 0.251, 0.4989], ["Mn", "2a", 0.3349, 0, 0.4943], ["Mn", "4b", 0.2508, 0.2518, 0.9953], ["Sn", "2a", 0.5019, 0, 0.2202], ["Sn", "2a", 0.8356, 0, 0.7169], ["O", "2a", 0.0105, 0, 0.5994], ["O", "2a", 0.1636, 0, 0.3958], ["O", "2a", 0.1641, 0, 0.8952], ["O", "2a", 0.326, 0, 0.107], ["O", "2a", 0.5023, 0, 0.6009], ["O", "2a", 0.6503, 0, 0.3889], ["O", "2a", 0.6831, 0, 0.8768], ["O", "2a", 0.8353, 0, 0.1018], ["O", "4b", 0.087, 0.2364, 0.1032], ["O", "4b", 0.2453, 0.2367, 0.6041], ["O", "4b", 0.4117, 0.2775, 0.8831], ["O", "4b", 0.4273, 0.2278, 0.3813]]}}, "notes_on_the_results": {"notes": ["Through its 6 O, Co1 shares edges with 4 Mn and 1 Sn, and corners with 2 Sn. Through its 6 O, Co2 shares edges with 2 Co, 2 Mn and 1 Sn, and corners with 2 Sn. Through its 6 O, Mn1 shares edges with 4 Co and 1 Sn, and corners with 2 Sn. Through its 6 O, Mn2 shares edges with 2 Co, 2 Mn and 1 Sn, and corners with 2 Sn. Through its 6 O, Sn1 shares edges with 2 Co and 1 Mn, and corners with 2 Co and 4 Mn. Through its 6 O, Sn2 shares edges with 1 Co and 2 Mn, and corners with 4 Co and 2 Mn.", "No other structure of this formula was found to lie lower.", "Occupations of the d shells' natural orbitals, out of 1 for each spin, with U = 2.3 eV on Co and 1.7 eV on Mn: Co1, majority 1.00, 0.99 × 2, 0.55, 0.51 and minority 0.99 × 2, 0.47, 0.35, 0.24; Co2, majority 1.00, 0.99 × 2, 0.54, 0.52 and minority 0.99 × 2, 0.48, 0.35, 0.22; Mn1, majority 0.99 × 3, 0.50, 0.49 and minority 0.33, 0.32, 0.13, 0.11, 0.10; Mn2, majority 0.99 × 3, 0.50, 0.49 and minority 0.34, 0.32, 0.14, 0.11, 0.10.", "The electrons with a U may settle in several states, and this is the lowest that a search found in this cell."]}, "run_times": {"relaxation_and_ground_state": ["The learned potential PET-OMat, first guess at the structure, which DFT may not use (24 atoms): 18 s on 4 vCPUs (AMD EPYC).", "r²SCAN+U single point, 66 runs (spin-polarised): from 13 s (48 atoms, 12 k-points, light settings) to 3.5 min (24 atoms, 360 k-points) on 16 vCPUs, summing to 39 min.", "r²SCAN+U single point, 6 runs (24 atoms): from 21 s (48 k-points, light settings) to 2.3 min (36 k-points, spin-polarised) on 4 vCPUs (AMD EPYC), summing to 10 min.", "r²SCAN+U search for the lowest filling of the orbitals, 3 runs (spin-polarised, light settings): from 2.4 min (48 atoms, 8 k-points) to 23 min (24 atoms, 15 k-points) on 4 vCPUs (AMD EPYC), summing to 31 min.", "r²SCAN+U relaxation, 4 runs (spin-polarised): from 40 s (24 atoms, 48 k-points, 6 steps) to 4.8 min (24 atoms, 128 k-points, 14 steps) on 16 vCPUs (AMD EPYC), summing to 8.9 min.", "r²SCAN+U single point (24 atoms, 96 k-points, spin-polarised, light settings): 70 s on 16 vCPUs (AMD EPYC).", "r²SCAN+U single point with band energies, 3 runs (48 atoms, spin-polarised): from 32 s (12 k-points, bands at 13 k-points) to 2.9 min (90 k-points, bands at 72 k-points) on 16 vCPUs (AMD EPYC), summing to 5.8 min.", "r²SCAN+U+SOC single point with band energies (48 atoms, 12 k-points, bands at 13 k-points): 1.8 min on 16 vCPUs (AMD EPYC).", "Together these used 18 vCPU-hours."]}}